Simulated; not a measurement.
{"step": "SiH2I2* → SiHI2* + H*", "covered_by": "N(CH3)2*, 6 in the cell, or 3.9 a nm²", "face": "TaSi₂(10-12)", "about": "Part of a network of reactions for the thermal atomic layer deposition of TaSi2 on itself. The slab was cut from the crystal at rev-vdW-DF2's lattice (a = 4.800, c = 6.586 Å), and is 7.6 Å thick, with its lowest 52% of atoms held and Si outermost. In rev-vdW-DF2 it had the lowest surface energy of 24 endings of 6 low-index faces that aren't polar, each in its smallest cell, at chemical potentials midway between those of the film's equilibria with its two neighbouring solids. In rev-vdW-DF2's tests of this slab with Cl, CO and an adatom, a finer k-mesh than the energies' moved an energy of adsorption by up to 0.009 eV (0.6%), a wider cell (where the site was the same) by 0.01 eV (0.7%), and more held layers by 0.06 eV (3.8%), where the percentages are of those energies' mean size.", "method": "Plane-wave PAW DFT in our DFT code. rev-vdW-DF2 made the structures and vibrations, from starts that learned potentials proposed, and r²SCAN+rVV10, optB88-vdW and RPBE are single points on those structures. optB88-vdW is close kin to rev-vdW-DF2, so their agreement shows little. RPBE has no dispersion, so it binds large fragments too weakly, to the slab and to each other. A star marks what is adsorbed. Energies are electronic, with no zero-point energy unless they say so. PET-MAD ran with D3 dispersion. The slab is Ta27Si60, with its lowest 45 atoms held, in a cell of 1.53 nm² by 25 Å, with a dipole correction. Its k-mesh is 2×2 shifted for structures and 3×3 shifted for energies, which are extrapolated from a Gaussian smearing of 0.2 eV. Each energy had a search for lower electronic states. rev-vdW-DF2's also tested for a magnet, and the other methods have spin only where it found one. In a bond or a structure the slab's atoms are marked (s) and the layer's (l), and z is from the slab's highest atom under the layer alone. Atoms count as bonded within 1.22 times the sum of their covalent radii plus 0.1 Å, and hollows of different stacking aren't told apart. Wavenumbers are with the slab held still, so by the reduced mass the stretch of a bond to one of its atoms is too low, by up to about half where that atom is much the lighter. The layer is held still too, so the stretch of a heavy atom's bond to one of its light atoms can be several times too low. The layer's copies are spectators, and whatever the equation names is added to them. Every structure has that same count, which stay whole on the slab but are arranged anew, and its energy is taken against the layer alone, as its own search arranged it, which needn't be the lowest way. What is added can squeeze the spectators into the rest of a small cell, which can cost more than on a wide face at this coverage. Only a metal atom that is added, bare or in a complex, may bond to spectators, and not if one of its ligands is their like. Any other bond to one counts as another species, and so as another step. Whether such a layer would form, or last at a process's temperature, isn't tested here. Each reactant and product is at its lowest found, in a cell of its own with the whole layer. But SiH2I2* was sought by landing the free molecule, so a lower form may lie behind a barrier. A path may pass through such a form, and the values still count from the given one.", "the_layer_alone_in_rev-vdW-DF2": {"copies_by_their_bonds": {"N to 1 Si and 1 Ta": 3, "N to 1 Si": 3}}, "search": "The learned potential PET-MAD began 18 scans and 40 guesses with the bonds half made, tried tops in 80 further arrangements of the spectators, and refined the lowest. Another search began from a low pose of SiH2I2* that DFT had relaxed. DFT tried only the lowest few paths, and a lower one may exist. Moves between sites, of the spectators too, are taken to be faster than the step.", "known_errors": ["Against 15 barriers of small molecules on Ru, Rh, Ir and NiAl, derived from measurements (three are those of functionals that match molecular beams, one of them RPBE), the mean absolute error was 0.41 eV (46% of the mean size) in rev-vdW-DF2, 0.50 (55%) in r²SCAN+rVV10, 0.35 (39%) in optB88-vdW and 0.16 (18%) in RPBE. On average rev-vdW-DF2 put the 7 from the gas 0.56 eV (77%) too low, the 5 splittings on the surface 0.29 eV (31%) too low and the 3 recombinations 0.28 eV (22%) too high. In rev-vdW-DF2, 29 differences between them of over 0.2 eV (0.87 on average) were 58% off, and 86% had the right sign. So rev-vdW-DF2 missed our pass mark (0.2 eV and 25%, with differences under 50% off and 85% right in sign). RPBE met it. Trends between faces are barely tested. No measured case had a halogen, a precursor or a large ligand, or was on Mo or a silicide.", "That check is of clean faces. Among spectators only two values were checked, water's binding among O on Ru and CO's barrier to burning among O on Rh (with 0.44 of a layer, against the measured 0.5), and the mean absolute error was 0.18 eV (20% of the mean size) in rev-vdW-DF2, 0.33 (37%) in r²SCAN+rVV10, 0.18 (21%) in optB88-vdW and 0.27 (30%) in RPBE. These are too few for a pass.", "A lower arrangement may exist. A fragment that is no step's reactant has seldom had such a start.", "Of 161 random states and tops on covered faces, a search twice as long from another seed found one lower by over 0.1 eV for 29 (18%), by 1.12 eV at most, and only a higher one for 25. It found one for 1 of the 2 that had none.", "In 14 random cases with no spin in the narrower cells, VASP's r²SCAN+rVV10 gave the saddles' heights over their two ends within 0.008 eV of this program's on average (1.0% of their mean size), and 0.04 eV at worst."], "outcome": "On the lowest proposed path DFT found no saddle, and its start relaxed straight to the products. The top is no stationary point: DFT relaxed it with its reacting coordinates held where PET-MAD's path was highest, and with springs on any other bond within the adsorbate that was about to part. Its distances from the slab were held too, as a first relaxation slid away from that point or was otherwise unsound.", "top_above_the_reactants_eV": {"covered": {"rev-vdW-DF2": 0.63, "r²SCAN+rVV10": 0.58, "optB88-vdW": 0.79, "RPBE": 1.7, "range": "1.12 eV, 121% of their mean size (0.21 eV without RPBE)"}, "clean": {"rev-vdW-DF2": 0.02, "r²SCAN+rVV10": 0.01, "optB88-vdW": 0.16, "RPBE": -0.13}}, "top_above_the_free_molecule_eV": {"covered": {"rev-vdW-DF2": 0.24, "r²SCAN+rVV10": 0.15, "optB88-vdW": 0.25, "RPBE": 1.97, "range": "1.82 eV, 279% of their mean size (0.10 eV without RPBE)", "signs": "agree"}, "clean": {"rev-vdW-DF2": -1.14, "r²SCAN+rVV10": -1.14, "optB88-vdW": -0.99, "RPBE": -0.07}}, "top_above_the_products_eV": {"covered": {"rev-vdW-DF2": 0.8, "r²SCAN+rVV10": 0.67, "optB88-vdW": 0.84, "RPBE": 0.48, "range": "0.36 eV, 52% of their mean size (0.17 eV without RPBE)"}, "clean": {"rev-vdW-DF2": 0.48, "r²SCAN+rVV10": 0.52, "optB88-vdW": 0.56, "RPBE": 0.39}}, "reaction_energy_eV": {"covered": {"rev-vdW-DF2": -0.17, "r²SCAN+rVV10": -0.09, "optB88-vdW": -0.05, "RPBE": 1.22, "range": "1.39 eV, 363% of their mean size (0.12 eV without RPBE)", "signs": "differ, but only by RPBE's"}, "clean": {"rev-vdW-DF2": -0.46, "r²SCAN+rVV10": -0.51, "optB88-vdW": -0.41, "RPBE": -0.52}}, "rates": {"about": "By transition-state theory, at kT/h over the highest in free energy of the top and the two sides, with no tunnelling, diffusion or count of equivalent paths. Where two fragments meet, a constant is per site, and is to be multiplied by both coverages. The adsorbate's atoms vibrate harmonically on a rigid slab, with imaginary modes and those under 50 cm⁻¹ raised to that, which understates the entropy of what is loosely bound. They leave out the layer's own vibrations and the entropy of its arrangements.", "°C": [200, 300, 400], "forward": {"rev-vdW-DF2_zero_point_change_to_the_top_eV": -0.11, "rev-vdW-DF2_prefactor_over_the_top_at_300_°C_per_s": "9.9e+11", "log10_rate_constant_per_s": {"rev-vdW-DF2": [6.4, 7.4, 8.1], "r²SCAN+rVV10": [6.9, 7.8, 8.5], "optB88-vdW": [4.7, 6.0, 6.9], "RPBE": [-5.0, -2.0, 0.1], "range": [11.9, 9.8, 8.4], "range_without_RPBE": [2.2, 1.8, 1.6]}}, "backward": {"rev-vdW-DF2_zero_point_change_to_the_top_eV": -0.05, "rev-vdW-DF2_prefactor_over_the_top_at_300_°C_per_s": "6.5e+12", "log10_rate_constant_per_s": {"rev-vdW-DF2": [4.8, 6.3, 7.3], "r²SCAN+rVV10": [6.2, 7.4, 8.2], "optB88-vdW": [4.4, 5.9, 7.0], "RPBE": [8.3, 9.1, 9.7], "range": [3.9, 3.2, 2.7], "range_without_RPBE": [1.8, 1.5, 1.2]}}, "from_the_gas": {"about": "Of an ideal gas that is trapped at every collision, and then either leaves or takes this step, on 15 sites a nm². It assumes a free way to where the path begins, which may be a ready hole in the layer, so the real chance may be orders of magnitude lower.", "collisions_per_site_and_s_at_10_Pa": [4800.0, 4400.0, 4000.0], "log10_chance_per_collision_if_the_way_in_is_free": {"rev-vdW-DF2": [-6.9, -6.4, -6.0], "r²SCAN+rVV10": [-5.9, -5.5, -5.3], "optB88-vdW": [-7.0, -6.5, -6.0], "RPBE": [-25.3, -21.5, -18.9], "range": [19.4, 16.0, 13.6], "range_without_RPBE": [1.1, 1.0, 0.7]}}}, "in_rev-vdW-DF2": {"apart": {"SiH2I2*": "it lies clear of the slab", "H*": "H to 2 Ta", "SiHI2*": "I to 1 Ta; Si to 1 Si and 1 Ta"}, "along_the_path": {"top": {"eV_against_the_top_on_the_structures_mesh": 0.0, "parting_Si2–H3_Å": 1.94, "bonded": "Si to 1 Si and 2 Ta; H to 1 Ta (×2); I to 1 Si"}, "after": {"eV_against_the_top_on_the_structures_mesh": -0.25, "parting_Si2–H3_Å": 2.79, "bonded": "Si to 1 Si and 2 Ta; H to 1 Si and 1 Ta; H to 1 Ta"}}, "at_the_top": {"bonds_to_the_slab_Å": {"Si2–Si(s)": [2.36], "Si2–Ta(s)": [2.54, 2.79], "H3–Ta(s)": [1.83], "H4–Ta(s)": [2.04], "I5–Si(s)": [2.81]}, "own_bonds_Å": {"I1–Si2": 2.56, "Si2–H4": 1.62, "Si2–I5": 2.97}, "bader_charge_e": -0.81, "bader_charges_e": {"I1": -0.39, "Si2": 0.95, "H3": -0.35, "H4": -0.6, "I5": -0.41}, "work_function_eV": {"the_layer_alone": 3.4, "with_it": 3.96}, "wavenumbers_cm-1": "258i 28 41 72 75 85 102 198 262 372 465 540 1040 1479 1715", "to_the_nearest_spectators_Å": ["I1–H(l) 2.58", "I1–H(l) 2.96", "I5–H(l) 2.97"], "structure_Å": "I1 0.00 0.00 3.39; Si2 -0.68 -0.36 0.94; H3 0.32 -2.02 0.80; H4 -1.68 0.87 0.64; I5 -2.94 -1.82 2.20; Ta(s) -1.38 1.01 -1.38; Ta(s) 0.01 -1.84 -1.00; Si(s) 1.13 0.64 -0.19; Si(s) -2.33 -3.05 -0.25; H(l) 0.42 2.44 2.68; H(l) 1.65 -2.45 3.19; H(l) -3.50 -4.73 2.32"}}, "notes": ["SiH2I2* is bound differently on the clean face (I to 1 Si and 1 Ta; Si to 1 Si; I to 1 Ta), so the two faces' values are of unlike states.", "The clean face's top is no saddle.", "Where a top lies below the reactants or the products, the barrier is only the rise to the higher of those.", "In RPBE the reactant lies above the free molecule at this structure, so barriers and rates from that state mean little there."], "doubts": ["The barrier to getting through the layer from the gas has no estimate here, and may be what limits this step.", "Some of these results are doubtful; see the notes after them."], "notes_on_the_results": {"doubts": ["In rev-vdW-DF2 1 of 5 starts of SiH2I2* didn't stay as they were. The lowest of those became SiHI* + H* + I*, 0.29 eV below the given state, which may be short-lived.", "On PET-MAD 21 of 56 starts of SiH2I2* broke up, so it may split where it reaches the slab, as most of those starts put it in a ready hole in the layer. Its state is only the lowest that stayed whole.", "In rev-vdW-DF2 3 of 5 starts of SiH2I2* on the clean face didn't stay as they were. The lowest of those became SiHI* + H* + I*, 0.74 eV below the given state, which may be short-lived.", "On PET-MAD 26 of 112 starts of SiH2I2* on the clean face broke up, so it may split as it lands. Its state is only the lowest that stayed whole.", "H*, with the layer, moves an atom of the slab by about 1.41 Å, so it doesn't simply lie on the face as that was cut.", "In rev-vdW-DF2 2 of 5 starts of SiHI2* on the clean face didn't stay as they were. The lowest of those became SiHI* + I*, 0.58 eV below the given state, which may be short-lived."]}, "run_times": ["a search for a fragment's layers with the learned potential PET-MAD (195 atoms): 5,855 s on 16 vCPUs (Intel Xeon).", "anneals by molecular dynamics, and relaxations with a learned potential, and not DFT (141 atoms): 106 s on one shared H100.", "relaxations with a learned potential, and not DFT (141 atoms): 1 s on one shared H100.", "rev-vdW-DF2 relaxation of a slab in our DFT code, 5 runs (141 atoms): 194 to 734 s each on 16 vCPUs (AMD EPYC, Intel Xeon).", "rev-vdW-DF2 single point on a slab in our DFT code, with a search for lower electronic states, 3 runs (141 to 146 atoms): 39 to 672 s each on 16 vCPUs (AMD EPYC, Intel Xeon).", "a search for a fragment's poses with the learned potential PET-MAD (92 atoms): 1,098 s on 16 vCPUs (AMD EPYC).", "a search for a step's saddles with the learned potential PET-MAD, 3 runs (92 to 146 atoms): 696 to 2,904 s each on 16 vCPUs (AMD EPYC).", "a search for a fragment's poses among spectators with the learned potential PET-MAD (146 atoms): 1,873 s on 16 vCPUs (AMD EPYC).", "rev-vdW-DF2 search for a saddle and its ends in our DFT code, with the learned potential PET-MAD choosing the steps, 4 runs (146 atoms): 745 to 3,687 s each on 16 vCPUs (AMD EPYC, Intel Xeon).", "r²SCAN+rVV10 single point on a slab in our DFT code, with a search for lower electronic states, 2 runs (141 to 146 atoms): 370 to 492 s each on 16 vCPUs (AMD EPYC, Intel Xeon).", "optB88-vdW single point on a slab in our DFT code, with a search for lower electronic states, 2 runs (141 to 146 atoms): 107 to 126 s each on 16 vCPUs (AMD EPYC, Intel Xeon).", "RPBE single point on a slab in our DFT code, with a search for lower electronic states, 2 runs (141 to 146 atoms): 116 to 120 s each on 16 vCPUs (AMD EPYC, Intel Xeon).", "rev-vdW-DF2 relaxation of a held top in our DFT code, with the learned potential PET-MAD choosing the steps (146 atoms): 215 s on 16 vCPUs (AMD EPYC).", "rev-vdW-DF2 force constants of an adsorbate by finite differences in our DFT code (146 atoms): 1,294 s on 16 vCPUs (Intel Xeon)."]}